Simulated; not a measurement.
{"what": "Modifying a surface, as before an etch: added H, on bare Ge(100), with buckled dimers (p(2×2))", "coverage": "8 H atoms in the cell, which is 6.3 per nm², or 1 for each (1×1) cell of the unreconstructed face", "series": "The coverage changes, through 2, 4, 6, 8, 10, 12 and 16 in the cell.", "method": "Plane-wave PAW DFT in our DFT code, with a smooth cutoff centred on 570 eV, a Γ-centred 3×3 mesh, a dipole correction, and Gaussian smearing of 0.02 eV, extrapolated to zero. Slabs and gases were relaxed in r²SCAN+rVV10. RPBE, rev-vdW-DF2 and HSE06 are single points on the r²SCAN+rVV10 structures and lattice, and of those only rev-vdW-DF2 has dispersion. The cell keeps the untreated lattice, so a modified layer can be strained. Energies have no zero-point, thermal or spin–orbit terms, and none is a barrier. Each slab's energy had a search for lower electronic states, spin-polarised ones included (a lighter one in HSE06). Each gas is the lowest of a few shapes, in each functional's own lowest spin, which needn't be the measured ground state.", "starting_surface": "Ge₅₆H₁₆, over 128.0 Å². The slab was cut from the bulk crystal, with 7 atomic layers and an H-capped back. The lowest 2 layers and their H are held. The p(2×2) buckling stands in for the real face's closely related c(4×2).", "search": "Basin hopping with short anneals, on the learned potentials PET-MAD-XS and PET-MAD-S (1.6), which have no spin, tried 10,237 structures, with the added atoms on the surface, in its bonds and beneath it. The lowest structures on like materials, from other starting surfaces and with other added elements were also tried here, first on a learned potential. The surface's own atoms could move, but none was added or lost. A structure didn't count if a molecule had come off (but for a hydride that hydrogen bonds hold), if two like added atoms had bonded, if one lay among the held atoms, or if it stood over 6 Å above the starting top. DFT calculated 16 of them and relaxed 3, with PET-MAD-S choosing the optimiser's steps. The lowest in this cell needn't be the real surface's form, nor one that it can reach.", "known_errors": "This kind's check against measurements passed for structures, and missed for energies and levels. In r²SCAN+rVV10, 25 bond lengths of adatoms on metals, Si and Ge were off by a mean 1.3% (0.03 Å), and the commonest site was right in all 30 layers, though for I on Ni(100) the lowest structure was a rebuilt one, and not the measured overlayer. It overbound H, O, Cl and I on metals by a mean 12% of the bond to the free atom (0.41 eV in 14 cases, against a mark of 8%), and by 28% in the four with a halogen. On those 14, rev-vdW-DF2 erred by 12% and RPBE by 5%. They take the lowest calculated coverage, which can be below the measured one. In r²SCAN+rVV10, eight changes of a work function, ionisation energy or electron affinity were off by a mean 38% (0.51 eV, against a mark of 25%), and 11 of 12 measured signs were right. The largest error was 87% (2.6 eV), for O on diamond, where the search found a rebuilt layer that the real surface needn't have. No binding energy was checked on a semiconductor. Against nine measured enthalpies of reactions among main-group gases, the bare electronic energies were off by a mean 2% (0.16 eV) in r²SCAN+rVV10, 8% in RPBE, 5% in rev-vdW-DF2 and 2% in HSE06. Against four of tungsten's fluorides, which also lack spin–orbit coupling, r²SCAN+rVV10 overbound by a mean 7% (0.9 eV). Removal energies haven't been checked against measurements, and aren't etch rates. They can jump by several eV between coverages, with how well the hole heals. Of about 1,600 whose remaining atoms another calculation also reached, a fifth were over 10% lower with the rest in its lowest known form. RPBE's removal energies can be far below the others'. In one test each on Si, TiN and HfO₂, relaxing the slabs in RPBE at its own volume raised them by 1, 5 and 19% (up to 0.65 eV), which closed under a fifth of that difference. A second search, twice as hard and from another seed, ended over 0.05 eV a cell above or below the first in 3 of 78 plain overlayers, and in 33 of 76 rebuilt layers. Those 33 differed by a median 3% of the mean reaction energy (0.04 eV), and four by over 10%. On the same structures and one k-point, VASP differed from our DFT code by a mean 0.7% in both 173 reaction energies (0.01 eV) and 100 removal energies (0.03 eV).", "lowest_structure_in_r²SCAN+rVV10": "The added atoms lie on the surface, and break none of its back bonds.", "reaction_energies_eV (negative is downhill)": [{"reaction": "1/2 H₂(g) → H(surface)", "mean_from_the_starting_surface": {"r²SCAN+rVV10": -0.66, "RPBE": -0.38, "rev-vdW-DF2": -0.44, "HSE06": -0.65}, "methods_on_its_sign": "they agree", "mean_from_6_to_8_in_the_cell": {"r²SCAN+rVV10": -0.7, "RPBE": -0.4, "rev-vdW-DF2": -0.47, "HSE06": -0.69}}, {"reaction": "H(g) → H(surface)", "mean_from_the_starting_surface": {"r²SCAN+rVV10": -3.0, "RPBE": -2.67, "rev-vdW-DF2": -2.87, "HSE06": -2.91}, "methods_on_its_sign": "they agree"}], "taking_off_an_atom": {"about": "The energy to take one atom of the surface into the gas, alone or with ligands from within 5 Å. PET-MAD-S ranked up to 12 unlike atoms that have enough within that reach, mostly with only their own and the nearest others, and DFT relaxed what the easiest of those left behind. That had no further search, so each value is an upper bound on its reaction's energy in this cell. A lone atom was taken from a modified site. Bonds and moves are net changes, since a like atom can drop into the hole. Only these products were tried.", "from_this_surface": [{"leaves_as": "GeH(g)", "its_unpaired_electrons_in_r²SCAN+rVV10": 1, "energy_eV": {"r²SCAN+rVV10": 5.78, "RPBE": 4.48, "rev-vdW-DF2": 5.05, "HSE06": 5.61}, "methods_on_the_sign": "they agree", "bonds_cut": {"Ge–Ge": 3}, "its_ligands": "It had 1 of its 1 ligand already.", "atoms_tried": 3, "largest_move_of_the_rest_Å": 1.47, "with_the_rest_in_its_lowest_known_form": {"about": "Another calculation reached a lower structure of the remaining atoms, from another starting surface on the same held atoms. Getting there from this one may take several hops, which weren't calculated.", "energy_eV": {"r²SCAN+rVV10": 5.58, "RPBE": 4.25, "rev-vdW-DF2": 4.81, "HSE06": 5.4}}}, {"leaves_as": "GeH₂(g)", "its_unpaired_electrons_in_r²SCAN+rVV10": 0, "energy_eV": {"r²SCAN+rVV10": 5.28, "RPBE": 3.72, "rev-vdW-DF2": 4.26, "HSE06": 5.02}, "methods_on_the_sign": "they agree", "bonds_cut": {"Ge–Ge": 3, "Ge–H": 1}, "its_ligands": "It had 1 of its 2 ligands, and took 1 from other atoms.", "atoms_tried": 3, "largest_move_of_the_rest_Å": 0.3, "with_the_rest_in_its_lowest_known_form": {"about": "Another calculation reached a lower structure of the remaining atoms, from another starting surface on the same held atoms. Getting there from this one may take several hops, which weren't calculated.", "energy_eV": {"r²SCAN+rVV10": 5.18, "RPBE": 3.69, "rev-vdW-DF2": 4.19, "HSE06": 4.91}}}, {"leaves_as": "GeH₄(g)", "its_unpaired_electrons_in_r²SCAN+rVV10": 0, "energy_eV": {"r²SCAN+rVV10": 4.45, "RPBE": 2.88, "rev-vdW-DF2": 3.4, "HSE06": 4.22}, "methods_on_the_sign": "they agree", "bonds_cut": {"Ge–Ge": 3, "Ge–H": 3}, "its_ligands": "It had 1 of its 4 ligands, and took 3 from other atoms.", "atoms_tried": 3, "largest_move_of_the_rest_Å": 0.57}], "from_the_starting_surface": [{"leaves_as": "Ge(g)", "its_unpaired_electrons_in_r²SCAN+rVV10": 2, "energy_eV": {"r²SCAN+rVV10": 5.17, "RPBE": 4.04, "rev-vdW-DF2": 4.58, "HSE06": 4.93}, "methods_on_the_sign": "they agree", "bonds_cut": {"Ge–Ge": 3}, "atoms_tried": 4, "largest_move_of_the_rest_Å": 0.74}]}, "the_modified_layer": {"about": "All in r²SCAN+rVV10, as means over each group. For the surface's own atoms, two numbers are the values before and after the modification. Bonds are judged by distance. A back bond joins two of the starting surface's atoms, other than H and terminal groups, and counts as broken once it's 25% longer or another atom has gone into it. ICOHP (more negative for a stronger covalent bond, and not a bond energy) and the bond order ICOBI come from our DFT code's own, still provisional projection, and compare only between bonds of the same elements. Bader's charges are left out where their basins are in doubt. Löwdin's depend on the projection, and show only trends.", "added_atoms": [{"atoms": "8 H, bonded to 1 Ge", "height_over_those_Å": 1.44, "Bader_charge_e": -0.31, "Löwdin_charge_e": -0.02, "H–Ge": {"length_Å": 1.539, "ICOHP_eV": -6.06, "ICOBI": 0.93}}], "lowest_and_highest_added_atom_over_the_starting_top_Å": [1.02, 1.02], "mean_distance_to_the_nearest_like_added_atom_Å": {"H": 3.57}, "the_surface's_atoms": [{"atoms": "8 Ge, bonded to 1 H of the added atoms", "rise_Å": -0.01, "Bader_charge_e": [0.07, 0.31], "change_of_Löwdin_charge_e": 0.04, "back_bonds_an_atom": {"before": 3.0, "kept": 3.0}, "kept_back_bonds": {"to": "Ge", "length_Å": [2.5, 2.463], "ICOHP_eV": [-4.86, -5.08], "ICOBI": [0.904, 0.9]}}], "broken_back_bonds_in_the_cell": 0}, "levels_eV": {"about": "The edges are the highest filled and lowest empty levels on the mesh, from the vacuum over the top face. The whole slab's are often states of its untreated back. They are a thin slab's, which may be surface states, and aren't the bulk's ionisation energy or electron affinity.", "edges": {"r²SCAN+rVV10": {"before": {"whole_slab": [-4.97, -4.65]}, "after": {"whole_slab": [-4.92, -3.54]}}, "HSE06": {"before": {"whole_slab": [-5.07, -4.41]}, "after": {"whole_slab": [-5.1, -3.34]}}}, "rise_of_the_vacuum_level_over_the_held_atoms'_potential": {"r²SCAN+rVV10": -0.21, "RPBE": -0.07, "rev-vdW-DF2": -0.07, "HSE06": -0.15}}, "other_structures": {"others_that_r²SCAN+rVV10_relaxed_to_within_0.01_to_0.2_eV_a_cell": 0}, "structure": {"about": "Relaxed in r²SCAN+rVV10, in Cartesian Å, and without its 48 deepest atoms.", "cell": [[11.313, 0.0, 0.0], [0.0, 11.313, 0.0], [0.0, 0.0, 29.0]], "added": ["H 0.15 11.16 12.70", "H 5.81 5.51 12.70", "H 8.64 8.33 12.70", "H 11.16 5.81 12.70", "H 8.33 2.99 12.70", "H 2.98 2.68 12.70", "H 5.50 0.16 12.70", "H 2.68 8.64 12.70"], "others": ["Ge 0.53 10.78 11.25", "Ge 6.19 5.13 11.25", "Ge 9.02 7.96 11.25", "Ge 10.78 6.19 11.25", "Ge 3.36 2.30 11.25", "Ge 7.95 3.36 11.25", "Ge 5.13 0.53 11.25", "Ge 2.30 9.02 11.25", "Ge 7.16 6.99 9.99", "Ge 9.98 9.82 9.99", "Ge 4.33 4.16 9.99", "Ge 9.82 4.33 9.99", "Ge 1.50 1.33 9.99", "Ge 1.33 7.16 9.99", "Ge 6.99 1.50 9.99", "Ge 4.16 9.99 9.99", "Ge 5.66 8.49 8.71", "Ge 0.00 2.83 8.71", "Ge 2.83 5.66 8.71", "Ge 8.49 0.00 8.71", "Ge 8.48 5.66 8.44", "Ge 11.31 8.49 8.44", "Ge 2.83 0.00 8.44", "Ge 5.66 2.83 8.44"]}, "beyond_DFT": {"method": "The RPA is exact exchange and the random-phase approximation's correlation on PBEsol's orbitals, in our DFT code, as single points without spin on the r²SCAN+rVV10 structures, and rSE adds renormalised single excitations. The slabs have one shifted k-point, or 2×2 where that needed a large correction, and 10 Å or more of vacuum, and the response a cutoff of 200 eV, with our DFT code's own corrections for the mesh and that cutoff. A 2×2 mesh moved three such energies by at most 2%, and six with large corrections by 1 to 22% (about 0.02 eV at most). 400 eV moved three on Si(100) by about 1%. These values haven't been checked against measurements.", "k_mesh": "1×1", "reaction": "1/2 H₂(g) → H(surface)", "mean_from_the_starting_surface_eV": {"RPA": -0.56, "RPA+rSE": -0.6}}, "run_times": ["r²SCAN+rVV10 relaxation of the starting surface in our DFT code, with other functionals' single points (72 atoms): 644 s on 16 vCPUs (AMD EPYC).", "r²SCAN+rVV10 relaxations of a gas in our DFT code, with other functionals' single points, 6 runs (1 to 5 atoms): 29 to 582 s each on 8 vCPUs (AMD EPYC, Intel Xeon).", "r²SCAN+rVV10 relaxations with the treatment undone, in our DFT code (72 atoms): 652 s on 16 vCPUs (Intel Xeon 6975P-C).", "r²SCAN+rVV10 relaxations of the surfaces that products leave behind, in our DFT code, with other functionals' single points, 2 runs (71 to 78 atoms): 2,861 to 9,068 s each on 16 vCPUs (AMD EPYC).", "HSE06 single points in our DFT code, from r²SCAN+rVV10's states, 2 runs (71 to 80 atoms): 131 to 132 s each on one H200.", "basin hopping on the learned potentials PET-MAD-XS and PET-MAD-S (1.6), 2 runs (80 atoms): 749 to 1,298 s each on 16 vCPUs (AMD EPYC).", "r²SCAN+rVV10 relaxations of a coverage's candidates in our DFT code, with other functionals' single points (80 atoms): 4,515 s on 16 vCPUs (Intel Xeon).", "relaxations with a learned potential, and not DFT, 2 runs (80 atoms): 1 s each on one shared H100.", "a look for atoms to remove, on the learned potential PET-MAD-S (1.6): 29 s on 16 vCPUs (Intel Xeon).", "the RPA on PBEsol's orbitals, in our DFT code, 2 runs (72 to 80 atoms): 47 to 50 s each on one H200.", "the RPA on PBEsol's orbitals, in our DFT code (2 atoms): 11 s on one H100."]}